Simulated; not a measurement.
{"material": "MoTeS on MoTe₂", "family": "stacked monolayers of transition-metal dichalcogenides", "design": {"first": "MoTe2", "second": "MoTeS"}, "what": "The band offsets of one monolayer on another. The barrier for an electron is the second sheet's conduction edge less the first's, and for a hole the first's valence edge less the second's. Where a sheet's two faces are of different elements, the one named last faces the other sheet. A polar sheet's free structure may be given either way up. No sheet's stability was tested. Structures are Cartesian, in Å.", "method": "Each free sheet is relaxed in r²SCAN+rVV10 within its structure type, after a rough relaxation in PBEsol. Its band edges against the vacuum are HSE06's, with r²SCAN's shift by spin–orbit coupling. A slightly strained common cell, relaxed in r²SCAN+rVV10, adds the dipole that joining makes. It stands for a twisted or incommensurate stack, on which the spacing and binding depend. The sheets' mixing of states and screening of each other are left out, as are excitons, and an alloy is one ordered cell. All is in VASP, without spin polarisation.", "check_against_measurements": {"summary": "Five measured barriers for electrons, all between dichalcogenides of Mo, W or Pt, were missed by 0.07 eV on average, and the difference between two that share a sheet by 0.13 eV, against 0.29 for predicting no change. Three are differences of excitons' energies that neglect their binding, so are probably too small (Baranowski 2017, Catanzaro 2023, Zhao 2024), one is converted from a valence offset (Li 2021, with Goryca 2019's gaps), and the only one from tunnelling spectra was missed by 0.26 eV (Zhang 2025). No polar sheet, no sheet of Zr, Hf or Pd, and no gap or binding energy was checked.", "properties": {"barrier for electrons": {"bar": "missed, with only five measured junctions and four independent changes, where it asks for six of each (their error in a change was 0.13 eV, against 0.29 for predicting none)", "least_change_taken_as_resolved": "0.3 eV"}}, "failed": {"barrier for holes": "an error in a change of 1.12 eV, against a bar of 0.35 and 1.07 for predicting no change, mostly through three doubtful measurements among nine"}}, "first": {"name": "MoTe2", "formula": "MoTe2", "structure_type": "trigonal prisms, like MoS₂", "edges_against_the_facing_vacuum_eV": {"r2SCAN": {"valence": -5.036, "conduction": -3.867}, "HSE06": {"valence": -5.216, "conduction": -3.713}, "HSE06_with_spin_orbit_shift": {"valence": -5.084, "conduction": -3.716}}, "edges_in_this_cell's_zone": ["K", "K"], "gap_eV": 1.367, "least_direct_gap_eV": 1.367, "vacuum_rise_from_far_to_facing_side_eV": 0.0, "before_relaxing": {"symbols": ["Te", "Mo", "Te"], "cell": [[3.5894, 0.0, 0.0], [-1.7947, 3.108512, 0.0], [0.0, 0.0, 17.58497]], "positions": [[0.0, 2.072341, 7.0], [0.0, 0.0, 8.792485], [0.0, 2.072341, 10.58497]]}, "relaxed": {"symbols": ["Te", "Mo", "Te"], "cell": [[3.542262, 0.0, 0.0], [-1.771131, 3.067689, 0.0], [0.0, 0.0, 17.591053]], "positions": [[-0.0, 2.045126, 7.0], [-0.0, 0.0, 8.795526], [-0.0, 2.045126, 10.591053]]}}, "second": {"name": "MoTeS", "formula": "MoTeS", "structure_type": "trigonal prisms, like MoS₂", "edges_against_the_facing_vacuum_eV": {"r2SCAN": {"valence": -6.036, "conduction": -4.918}, "HSE06": {"valence": -6.316, "conduction": -4.807}, "HSE06_with_spin_orbit_shift": {"valence": -6.302, "conduction": -4.812}}, "edges_in_this_cell's_zone": ["0.06 Å⁻¹ from Γ", "K"], "gap_eV": 1.49, "least_direct_gap_eV": 1.747, "vacuum_rise_from_far_to_facing_side_eV": 1.564, "before_relaxing": {"symbols": ["S", "Mo", "Te"], "cell": [[3.1571, 0.0, 0.0], [-1.57855, 2.734129, 0.0], [0.0, 0.0, 17.622371]], "positions": [[-0.0, 1.822753, 7.0], [0.0, 0.0, 8.576602], [-0.0, 1.822753, 10.622371]]}, "relaxed": {"symbols": ["S", "Mo", "Te"], "cell": [[3.353592, 0.0, 0.0], [-1.676796, 2.904296, 0.0], [0.0, 0.0, 17.358721]], "positions": [[-0.0, 1.936197, 7.0], [-0.0, 0.0, 8.468787], [-0.0, 1.936197, 10.358721]]}}, "alignment": "type II, with electrons in MoTeS and holes in MoTe₂, 0.48 eV apart", "barriers_from_first_into_second_eV": {"electron": -0.885, "hole": 1.008}, "stack": {"principal_strains": [[-0.0073, -0.0073], [0.0074, 0.0074]], "spacing_A": 3.569, "rigid_binding_meV_per_A2": 17.94, "rise_of_second_sheet_by_the_dipole_eV": 0.211, "before_relaxing": {"symbols": ["Te", "Mo", "Te", "Te", "Mo", "Te", "Te", "Mo", "Te", "Te", "Mo", "Te", "Te", "Mo", "Te", "Te", "Mo", "Te", "Te", "Mo", "Te", "Te", "Mo", "Te", "Te", "Mo", "Te", "Te", "Mo", "Te", "Te", "Mo", "Te", "Te", "Mo", "Te", "S", "Mo", "Te", "S", "Mo", "Te", "S", "Mo", "Te", "S", "Mo", "Te", "S", "Mo", "Te", "S", "Mo", "Te", "S", "Mo", "Te", "S", "Mo", "Te", "S", "Mo", "Te", "S", "Mo", "Te", "S", "Mo", "Te", "S", "Mo", "Te", "S", "Mo", "Te"], "cell": [[12.181482, 0.0, 0.0], [-6.090741, 10.549472, 0.0], [0.0, 0.0, 24.441774]], "positions": [[-1.015123, 8.791227, 7.0], [-3.04537, 8.791227, 8.795526], [-1.015123, 8.791227, 10.591053], [-1.015123, 5.274736, 7.0], [-3.04537, 5.274736, 8.795526], [-1.015123, 5.274736, 10.591053], [2.030247, 7.032982, 7.0], [0.0, 7.032982, 8.795526], [2.030247, 7.032982, 10.591053], [5.075618, 8.791227, 7.0], [3.045371, 8.791227, 8.795526], [5.075618, 8.791227, 10.591053], [2.030247, 3.516491, 7.0], [0.0, 3.516491, 8.795526], [2.030247, 3.516491, 10.591053], [5.075617, 5.274736, 7.0], [3.045371, 5.274736, 8.795526], [5.075617, 5.274736, 10.591053], [-4.060494, 7.032982, 7.0], [6.090741, 7.032982, 8.795526], [-4.060494, 7.032982, 10.591053], [2.030247, 0.0, 7.0], [0.0, 0.0, 8.795526], [2.030247, 0.0, 10.591053], [5.075617, 1.758245, 7.0], [3.04537, 1.758245, 8.795526], [5.075617, 1.758245, 10.591053], [8.120988, 3.516491, 7.0], [6.090741, 3.516491, 8.795526], [8.120988, 3.516491, 10.591053], [8.120988, 0.0, 7.0], [6.090741, 0.0, 8.795526], [8.120988, 0.0, 10.591053], [-1.015123, 1.758245, 7.0], [9.136111, 1.758245, 8.795526], [-1.015123, 1.758245, 10.591053], [8.743334, 1.251997, 14.083053], [10.148889, 2.604494, 15.55184], [8.743334, 1.251997, 17.441774], [6.400741, 3.686491, 14.083053], [7.806297, 5.038987, 15.55184], [6.400741, 3.686491, 17.441774], [5.463704, 0.4405, 14.083053], [6.869259, 1.792996, 15.55184], [5.463704, 0.4405, 17.441774], [4.058149, 6.120985, 14.083053], [5.463704, 7.473481, 15.55184], [4.058149, 6.120985, 17.441774], [3.121111, 2.874993, 14.083053], [4.526667, 4.227489, 15.55184], [3.121111, 2.874993, 17.441774], [-3.906666, 10.178474, 14.083053], [3.58963, 0.981498, 15.55184], [-3.906666, 10.178474, 17.441774], [1.715556, 8.555478, 14.083053], [3.121111, 9.907974, 15.55184], [1.715556, 8.555478, 17.441774], [0.778519, 5.309487, 14.083053], [2.184074, 6.661983, 15.55184], [0.778519, 5.309487, 17.441774], [-0.158518, 2.063495, 14.083053], [1.247037, 3.415991, 15.55184], [-0.158518, 2.063495, 17.441774], [4.995186, 9.366976, 14.083053], [0.31, 0.17, 15.55184], [4.995186, 9.366976, 17.441774], [-1.564074, 7.74398, 14.083053], [-0.158518, 9.096477, 15.55184], [-1.564074, 7.74398, 17.441774], [9.680371, 4.497989, 14.083053], [-1.095555, 5.850485, 15.55184], [9.680371, 4.497989, 17.441774], [7.337778, 6.932483, 14.083053], [-3.438148, 8.284979, 15.55184], [7.337778, 6.932483, 17.441774]]}, "relaxed": {"symbols": ["Te", "Mo", "Te", "Te", "Mo", "Te", "Te", "Mo", "Te", "Te", "Mo", "Te", "Te", "Mo", "Te", "Te", "Mo", "Te", "Te", "Mo", "Te", "Te", "Mo", "Te", "Te", "Mo", "Te", "Te", "Mo", "Te", "Te", "Mo", "Te", "Te", "Mo", "Te", "S", "Mo", "Te", "S", "Mo", "Te", "S", "Mo", "Te", "S", "Mo", "Te", "S", "Mo", "Te", "S", "Mo", "Te", "S", "Mo", "Te", "S", "Mo", "Te", "S", "Mo", "Te", "S", "Mo", "Te", "S", "Mo", "Te", "S", "Mo", "Te", "S", "Mo", "Te"], "cell": [[12.181482, 0.0, 0.0], [-6.090741, 10.549472, 0.0], [0.0, 0.0, 24.522413]], "positions": [[-1.015135, 8.791093, 7.000447], [-3.044088, 8.791756, 8.803547], [-1.012645, 8.79577, 10.611524], [-1.014988, 5.274711, 7.000615], [-3.044271, 5.273633, 8.804803], [-1.015534, 5.275484, 10.614438], [2.03022, 7.032881, 7.000639], [0.000329, 7.032986, 8.806023], [2.031104, 7.030743, 10.614435], [5.075651, 8.791129, 7.000102], [3.044211, 8.790205, 8.804669], [5.076313, 8.786302, 10.60481], [2.030161, 3.516523, 7.00049], [-0.000837, 3.516767, 8.805171], [2.027202, 3.518017, 10.612354], [5.075573, 5.2748, 7.000451], [3.045661, 5.274729, 8.80582], [5.07883, 5.271859, 10.612775], [-4.060377, 7.033017, 7.000194], [6.091865, 7.031409, 8.803557], [-4.055171, 7.032913, 10.607175], [2.030186, -5.6e-05, 7.0], [-0.001141, -0.000128, 8.803174], [2.028952, 0.003715, 10.603], [5.075502, 1.758187, 7.000427], [3.045533, 1.760267, 8.803838], [5.075545, 1.761767, 10.613347], [8.121104, 3.516474, 7.000487], [6.091477, 3.516453, 8.804238], [8.12115, 3.515247, 10.61487], [8.121003, -0.000238, 7.000455], [6.090528, 0.001013, 8.804718], [8.119116, -0.00156, 10.613277], [-1.015025, 1.758128, 7.000264], [9.134571, 1.757554, 8.804059], [-1.020987, 1.756405, 10.608626], [8.745249, 1.254604, 14.177165], [10.149345, 2.604666, 15.640877], [8.743196, 1.251755, 17.521284], [6.39868, 3.686382, 14.174644], [7.805847, 5.037806, 15.640463], [6.400999, 3.686575, 17.521002], [5.466159, 0.436055, 14.177599], [6.869114, 1.793168, 15.639617], [5.463391, 0.440482, 17.521459], [4.052957, 6.124225, 14.178521], [5.462329, 7.474099, 15.642498], [4.058764, 6.120958, 17.521569], [3.124038, 2.874161, 14.178918], [4.527291, 4.228126, 15.640612], [3.121013, 2.874772, 17.521695], [-3.904908, 10.174748, 14.190719], [3.591032, 0.981231, 15.641631], [-3.906822, 10.178601, 17.522339], [1.7147, 8.557251, 14.17699], [3.119839, 9.909271, 15.641738], [1.715634, 8.55553, 17.521372], [0.779596, 5.311104, 14.175468], [2.183459, 6.663068, 15.641994], [0.778507, 5.309216, 17.521411], [-0.153612, 2.066982, 14.183555], [1.248852, 3.416667, 15.642154], [-0.158316, 2.063074, 17.521949], [4.993188, 9.370875, 14.188704], [0.310379, 0.170497, 15.642998], [4.995508, 9.366946, 17.522413], [-1.563951, 7.738406, 14.180228], [-0.159166, 9.095791, 15.64144], [-1.564478, 7.744162, 17.521921], [-2.500612, 4.49931, 14.175896], [-1.095432, 5.84915, 15.641845], [-2.501096, 4.497887, 17.521153], [7.331476, 6.932093, 14.185456], [-3.43846, 8.283343, 15.64284], [7.337703, 6.932586, 17.522144]]}}, "run_times": ["r²SCAN+rVV10 relaxation of a free sheet in VASP, on 9×9 k-points (3 atoms): 271 s on 16 vCPUs (Intel Xeon).", "r²SCAN and HSE06 bands of a free sheet in VASP, on 18×18 k-points, 2 runs (3 atoms): 262 s each on 16 vCPUs (Intel Xeon).", "r²SCAN bands of a free sheet with spin–orbit coupling in VASP, on 36×36 k-points, 2 runs (3 atoms): 440 to 470 s each on 16 vCPUs (Intel Xeon).", "r²SCAN+rVV10 relaxation of a free sheet in VASP, on 10×10 k-points (3 atoms): 472 s on 16 vCPUs (Intel Xeon).", "r²SCAN+rVV10 search for the stack's spacing in VASP, on 2×2 k-points (75 atoms): 948 s on 60 vCPUs (Intel Xeon).", "r²SCAN+rVV10 relaxation of the stack in VASP, on 2×2 k-points (75 atoms): 868 s on 60 vCPUs (Intel Xeon).", "r²SCAN+rVV10 energy and dipole of the stack in VASP, on 2×2 k-points (75 atoms): 503 s on 60 vCPUs (AMD EPYC).", "r²SCAN+rVV10 energy and dipole of the stack's lower sheet in VASP, on 2×2 k-points (36 atoms): 455 s on 60 vCPUs (AMD EPYC).", "r²SCAN+rVV10 energy and dipole of the stack's upper sheet in VASP, on 2×2 k-points (39 atoms): 260 s on 60 vCPUs (Intel Xeon)."]}